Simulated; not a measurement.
{"step": "HF* → F* + H*", "face": "HfSi(210)", "about": "Part of a network of reactions for the thermal atomic layer deposition of HfSi on itself. The slab was cut from the crystal at rev-vdW-DF2's lattice (a = 6.878, b = 3.778, c = 5.234 Å), and is 6.0 Å thick, with its lowest 42% of atoms held and Si outermost. In rev-vdW-DF2 it had the lowest surface energy of 39 endings of 9 low-index faces that aren't polar, each in its smallest cell, at chemical potentials midway between those of the film's equilibria with its two neighbouring solids. In rev-vdW-DF2's tests of this slab with Cl, CO and an adatom, a finer k-mesh than the energies' moved an energy of adsorption by up to 0.004 eV (0.2%), a wider cell (where the site was the same) by 0.009 eV (0.5%), and more held layers by 0.07 eV (4.1%), where the percentages are of those energies' mean size.", "method": "Plane-wave PAW DFT in our DFT code. rev-vdW-DF2 made the structures and vibrations, from starts that learned potentials proposed, and r²SCAN+rVV10, optB88-vdW and RPBE are single points on those structures. optB88-vdW is close kin to rev-vdW-DF2, so their agreement shows little, and RPBE has no dispersion, so it binds large fragments too weakly. A star marks what is adsorbed. Each fragment is alone in its cell on a clean face, where a film that grows is crowded and rough. Energies are electronic, with no zero-point energy unless they say so. The slab is Hf24Si24, with its lowest 20 atoms held, in a cell of 1.07 nm² by 20 Å, with a dipole correction. Its k-mesh is 2×2 shifted for structures and 3×3 for energies, which are extrapolated from a Gaussian smearing of 0.2 eV. Each energy had a search for lower electronic states. rev-vdW-DF2's also tested for a magnet, and the other methods have spin only where it found one. Wavenumbers are with the slab held still, so by the reduced mass the stretch of a bond to one of its atoms is too low, by up to about half where that atom is much the lighter. Reactants and products are each at their lowest found, and apart, from runs that aren't among those timed here. Free molecules and solids were relaxed in rev-vdW-DF2 too, in cells and meshes of their own, and each method has one cutoff for them and the slab. Atoms count as bonded within 1.22 times the sum of their covalent radii plus 0.1 Å, and hollows of different stacking aren't told apart.", "search": "The learned potential PET-MAD began 18 scans and 40 guesses with the bonds half made, and refined the lowest, which it also tried at 24 other places. Another learned potential climbed from 32 copies of the lowest tops. DFT tried 2 of the lowest paths, and a lower one may exist. Moves between sites and conformers are taken to be faster than the step. One calculator jumped between all these structures, which is the likely cause of any warning on its trajectory's energy.", "known_errors": ["Against 15 barriers of small molecules on Ru, Rh, Ir and NiAl, derived from measurements (three are those of functionals that match molecular beams, one of them RPBE), the mean absolute error was 0.41 eV (46% of the mean size) in rev-vdW-DF2, 0.50 (55%) in r²SCAN+rVV10, 0.35 (39%) in optB88-vdW and 0.16 (18%) in RPBE. On average rev-vdW-DF2 put the 7 from the gas 0.56 eV (77%) too low, the 5 splittings on the surface 0.29 eV (31%) too low and the 3 recombinations 0.28 eV (22%) too high. In rev-vdW-DF2, 29 differences between them of over 0.2 eV (0.87 on average) were 58% off, and 86% had the right sign. So rev-vdW-DF2 missed our pass mark (0.2 eV and 25%, with differences under 50% off and 85% right in sign). RPBE met it. Trends between faces are barely tested. No measured case had a halogen, a precursor or a large ligand, or was on Mo or a silicide.", "A random 162 steps were searched again on PET-MAD alone, about three times as hard and from another seed. In rev-vdW-DF2 its top was over 0.1 eV lower (about 14% of a typical barrier) in 24, and that much higher in 11. Only 10 of the lower ones were converged saddles that lead to the products, and those were at most 0.5 eV lower.", "As a test of the program alone, VASP made r²SCAN+rVV10 single points on the same structures for 1099 steps of smaller fragments without spin. Its barriers differed from our DFT code's by a mean 0.004 eV (0.6% of their mean size), and by at most 0.03."], "outcome": "The top is a saddle that was converged on DFT's forces, with a negative curvature along its mode. DFT relaxations from its two sides gave the structures before and after it. Those could stop at 0.05 eV/Å, so either may be a shelf and no true minimum.", "top_above_the_reactants_eV": {"rev-vdW-DF2": 0.03, "r²SCAN+rVV10": 0.04, "optB88-vdW": 0.03, "RPBE": 0.06, "range": "0.03 eV, of values near zero (0.01 eV without RPBE)"}, "top_above_the_free_molecule_eV": {"rev-vdW-DF2": -0.61, "r²SCAN+rVV10": -0.71, "optB88-vdW": -0.62, "RPBE": -0.3, "range": "0.41 eV, 73% of their mean size (0.10 eV without RPBE)", "signs": "agree"}, "reaction_energy_eV": {"rev-vdW-DF2": -1.36, "r²SCAN+rVV10": -1.37, "optB88-vdW": -1.45, "RPBE": -1.29, "range": "0.16 eV, 12% of their mean size (0.09 eV without RPBE)", "signs": "agree"}, "rates": {"about": "By transition-state theory, at kT/h over the highest in free energy of the top and the two sides, with no tunnelling, diffusion or count of equivalent paths. Where two fragments meet, a constant is per site, and is to be multiplied by both coverages. The adsorbate's atoms vibrate harmonically on a rigid slab, with imaginary modes and those under 50 cm⁻¹ raised to that, which understates the entropy of what is loosely bound.", "°C": [200, 300, 400], "forward": {"rev-vdW-DF2_zero_point_change_to_the_top_eV": -0.1, "rev-vdW-DF2_prefactor_over_the_top_at_300_°C_per_s": "3.8e+12", "log10_rate_constant_per_s": {"rev-vdW-DF2": [13.0, 13.1, 13.1], "r²SCAN+rVV10": [13.0, 13.1, 13.0], "optB88-vdW": [13.0, 13.1, 13.1], "RPBE": [13.0, 12.9, 12.9], "range": [0.0, 0.2, 0.2], "range_without_RPBE": [0.0, 0.0, 0.1]}}, "backward": {"rev-vdW-DF2_zero_point_change_to_the_top_eV": -0.05, "rev-vdW-DF2_prefactor_over_the_top_at_300_°C_per_s": "7.2e+12", "log10_rate_constant_per_s": {"rev-vdW-DF2": [-1.8, 0.9, 2.8], "r²SCAN+rVV10": [-1.8, 0.9, 2.7], "optB88-vdW": [-2.7, 0.2, 2.3], "RPBE": [-1.0, 1.4, 3.2], "range": [1.7, 1.2, 0.9], "range_without_RPBE": [0.9, 0.7, 0.5]}}, "from_the_gas": {"about": "Of an ideal gas that is trapped at every collision, and then either leaves or takes this step, on 15 sites a nm².", "collisions_per_site_and_s_at_10_Pa": [18000.0, 16000.0, 15000.0], "log10_chance_per_collision": {"rev-vdW-DF2": [0.0, 0.0, 0.0], "r²SCAN+rVV10": [0.0, 0.0, 0.0], "optB88-vdW": [0.0, 0.0, 0.0], "RPBE": [0.0, 0.0, -0.1], "range": [0.0, 0.0, 0.1], "range_without_RPBE": [0.0, 0.0, 0.0]}}}, "in_rev-vdW-DF2": {"apart": {"HF*": "F to 1 Hf", "F*": "F to 1 Hf", "H*": "H to 2 Hf"}, "along_the_path": {"before": {"eV_against_the_top_on_the_structures_mesh": -0.03, "parting_F1–H2_Å": 1.0, "bonded": "F to 1 Hf"}, "top": {"eV_against_the_top_on_the_structures_mesh": 0.0, "parting_F1–H2_Å": 1.14, "bonded": "F to 1 Hf; H to 1 Hf"}, "after": {"eV_against_the_top_on_the_structures_mesh": -1.16, "parting_F1–H2_Å": 2.42, "bonded": "F to 1 Hf; H to 2 Hf and 1 Si"}}, "at_the_top": {"bonds_to_the_slab_Å": {"F1–Hf(s)": [2.19], "H2–Hf(s)": [2.25]}, "own_bonds_Å": {"F1–H2": 1.14}, "bader_charge_e": -0.36, "bader_charges_e": {"F1": -0.7, "H2": 0.34}, "work_function_eV": {"clean": 4.4, "with_it": 4.58}, "d_band_centre_of_the_bonded_atoms_when_clean_eV": 1.36, "largest_move_of_a_slab_atom_Å": 0.12, "wavenumbers_cm-1": "669i 86 223 467 601 1238", "structure_Å": "F1 0.00 0.00 1.82; H2 -1.04 -0.06 1.35; Hf(s) 0.45 0.23 -0.31"}}, "notes": ["No barrier was sought between the gas and its adsorbed state."], "run_times": ["a search for a fragment's poses with the learned potential PET-MAD (50 atoms): 111 s on 16 vCPUs (Intel Xeon).", "a search for a step's saddles with the learned potential PET-MAD (50 atoms): 513 s on 16 vCPUs (AMD EPYC).", "rev-vdW-DF2 search for a saddle and its ends in our DFT code, with the learned potential PET-MAD choosing the steps (50 atoms): 288 s on 16 vCPUs (Intel Xeon).", "rev-vdW-DF2 relaxation of a slab in our DFT code (48 atoms): 69 s on 16 vCPUs (Intel Xeon).", "rev-vdW-DF2 single point on a slab in our DFT code, with a search for lower electronic states, 3 runs (48 to 50 atoms): 19 to 541 s each on 16 vCPUs (AMD EPYC, Intel Xeon).", "r²SCAN+rVV10 single point on a slab in our DFT code, with a search for lower electronic states, 2 runs (48 to 50 atoms): 83 to 219 s each on 16 vCPUs (AMD EPYC, Intel Xeon).", "optB88-vdW single point on a slab in our DFT code, with a search for lower electronic states, 2 runs (48 to 50 atoms): 36 to 84 s each on 16 vCPUs (Intel Xeon).", "RPBE single point on a slab in our DFT code, with a search for lower electronic states, 2 runs (48 to 50 atoms): 28 to 60 s each on 16 vCPUs (AMD EPYC, Intel Xeon).", "searches for saddles and their ends with a learned potential, and not DFT (50 atoms): 11 s on one shared H100.", "rev-vdW-DF2 force constants of an adsorbate by finite differences in our DFT code (50 atoms): 133 s on 16 vCPUs (Intel Xeon)."]}